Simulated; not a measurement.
{"formula": "Ag2PtF6", "space_group": "P4_2/mnm", "property": "effective masses", "method": {"name": "r²SCAN without spin–orbit coupling or phonons, as the bare bands' conductivity masses, averaged over each edge's carriers at 300 K", "program": "The DFT code and BoltzTraP2 26.3.1"}, "notes": ["A carrier's mass is the harmonic mean over directions.", "The distance to the next band is the least at one k-point, among the states within 0.1 eV of the edge.", "Spin–orbit coupling on its heavy atoms can change the masses markedly.", "Values are capped at 50 mₑ. A heavier mass is only rough, and the interpolation's noise can make it far too light.", "Coordinates of k are in the reciprocal axes of the conventional cell.", "The remaining notes are on the crystal's structure and ground state.", "r²SCAN puts Cu's and Ag's filled d levels too high, so such a compound's gap is typically 1 to 2 eV too narrow, and can close."], "caution": "Some of these results are doubtful; see the notes after them.", "values": {"electron_mass_mₑ": 1.4, "electron_masses_by_direction_mₑ": {"in the ab plane": 0.96, "along c": "over 50"}, "electron_density_of_states_mass_mₑ": 4.0, "effective_density_of_conduction_states_at_300_K_per_cm3": 2e+20, "conduction_bottom_at": "A", "distance_to_the_next_conduction_band_eV": 0.0, "hole_mass_mₑ": 5.2, "hole_masses_by_direction_mₑ": {"in the ab plane": 4.1, "along c": 12}, "hole_density_of_states_mass_mₑ": 11, "effective_density_of_valence_states_at_300_K_per_cm3": 9.5e+20, "valence_top_at": "near k = (0.31, 0, 0)", "distance_to_the_next_valence_band_eV": 0.0}, "structure": {"cell": {"a": 5.173, "c": 10.523}, "sites": [["Ag", "4e", 0, 0, 0.3376], ["Pt", "2a", 0, 0, 0], ["F", "4f", 0.2675, 0.2675, 0], ["F", "8j", 0.3214, 0.3214, 0.3614]], "relaxed_in": "r²SCAN", "starting_structure": "a calculated one from the Open Quantum Materials Database"}, "ground_state": {"method": "r²SCAN", "program": "dft", "energy_above_hull_meV_per_atom": 0, "magnetic_order": "none"}, "notes_on_the_results": {"notes": ["Electrons, whose edge lies at A: 0.96 mₑ in the ab plane and 350 along c, with a harmonic mean of 1.44. Their density-of-states mass, with all bands and valleys, is 4.03 mₑ. Two bands meet at the edge, to within 5 meV.", "The gap of these bands, 1.94 eV, is well under HSE06's with spin–orbit coupling, 3.35, so their edges may be other states than the real ones, or have other shapes."], "on_the_method": {"known_error": "We have no test on bands as narrow as its holes', whose masses depend strongly on the functional, and whose real carriers often hop as small polarons."}}, "run_times": {"this_property": ["r²SCAN single point with band energies, 2 runs (18 atoms, 75 k-points): 10 s (bands at 1 k-point) and 14 s (bands at 30 k-points) on 4 vCPUs (AMD EPYC).", "r²SCAN single point with band energies, 5 runs (18 atoms, 75 k-points): from 10 s (bands at 168 k-points) to 28 s (bands at 320 k-points) on 16 vCPUs (AMD EPYC), summing to 88 s.", "BoltzTraP2, band interpolation and Boltzmann transport (18 atoms, 12 bands, 643 irreducible k-points): 16 s on 4 vCPUs (AMD EPYC).", "Together these used 26 vCPU-minutes."]}}